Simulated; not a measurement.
{"formula": "NaNO2", "space_group": "Imm2", "property": "the optical frequencies, with the atoms that move in each", "method": {"name": "lattice dynamics at Γ, starting from the crystal as relaxed in vdW-DF3-opt2", "program": "VASP 6.6.1", "run_in": "vdW-DF3-opt2", "as_run": ["VASP calculated the vibrations at Γ from displacements in vdW-DF3-opt2, for the relaxed crystal."], "in_general": "The harmonic frequencies at the zone centre of the primitive cell are calculated in the ground state's own method and magnetic order, for a metal or an insulator. They leave out the longitudinal shift, anharmonicity and the rest of the zone, so they can't show that a crystal is stable. Against 15 or more crystals' measurements, r²SCAN's and HSE06's highest frequency was typically 2 or 3% off, more if soft. Our DFT code gives the force constants, or VASP the forces on displaced atoms, from which our own scripts take them. The scripts impose the crystal's symmetry and the acoustic sum rule, and find the modes."}, "notes": ["VASP calculated the vibrations at Γ from displacements in vdW-DF3-opt2, for the relaxed crystal."], "structure": {"cell": {"a": 3.491, "b": 5.416, "c": 5.519}, "sites": [["Na", "2a", 0, 0, 0], ["N", "2a", 0, 0, 0.4623], ["O", "4d", 0, 0.1964, 0.5868]], "relaxed_in": "vdW-DF3-opt2", "starting_structure": "a measured one from the Crystallography Open Database"}, "values": {"lowest_optical_vibration_at_Γ_in_cm⁻¹": 140, "highest_vibration_at_Γ_without_the_longitudinal_shift_in_cm⁻¹": 1312}, "notes_on_the_results": {"notes": ["Optical vibrations at Γ in cm⁻¹, each with the element that has the largest share of its kinetic energy: 140 (100% O), 162 (67% O), 164 (60% Na), 209 (51% O), 214 (67% Na), 249 (48% N), 814 (82% O), 1195 (64% N), 1312 (53% N). In a polar crystal these are the transverse frequencies.", "Each element's frequency in cm⁻¹, if one of its atoms moved in every primitive cell, all in step, with the other atoms held, as a root mean square over sites and directions: Na 161, N 813 and O 574. That leaves out the forces between an atom and its own copies, the nearest 3.5 Å away, so an atom that moved alone could be far faster. The root mean square of all the frequencies at Γ, with the three acoustic ones as zero, is 580 cm⁻¹."]}, "run_times": {"this_calculation": ["VASP, vdW-DF3-opt2 forces in one displaced cell for Γ phonons, 10 runs (4 atoms, 288 k-points): 24 to 45 s each on 16 vCPUs, summing to 5.7 min."]}}